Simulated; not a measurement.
{"formula": "GdYBiO2", "space_group": "I4mm", "property": "magnetic ground state among collinear orders", "method": {"name": "r²SCAN", "program": "dft", "known_error": "On compounds whose moments are Gd's in our tests, it told rightly whether a magnet has a net moment or is an antiferromagnet in 74 of 88, and gave a net moment to 14 of the 68 antiferromagnets. Its competing phases and elements may have used any of our builds. Put on one zero, their energies agreed within 0.13 meV per atom in nine of ten, but about one magnetic run in fifty ended in another state."}, "notes": ["The moments are spins alone, and a site's is that within a sphere whose radius is about 0.4 of its atom's shortest bond.", "The values with spin–orbit coupling rest on a further run, with no atom moved and the spins started along c. All the others leave it out.", "Without a U, r²SCAN can turn an insulating oxide or halide with moments into a metal.", "r²SCAN can choose the wrong magnetic order in a metal."], "caution": "Some of these results are doubtful; see the notes after them.", "values": {"magnetic_order": "antiferromagnetic", "kind_of_order_is_decided_in_this_method": false, "net_moment_μB_per_formula_unit": 0.0, "site_moments_μB": {"Gd": [6.85, -6.85]}, "with_spin_orbit": {"sizes_of_spin_moments_μB": {"Gd": 6.82}}, "without_it_on_the_same_k_points": {"sizes_of_spin_moments_μB": {"Gd": 6.85}}, "list_of_orders": [{"order": "the ground state's order (spins opposed in all of the Gd–Gd pairs at 3.89 Å and half at 7.32 Å)", "energy_meV_per_magnetic_atom": -3.3}, {"order": "spins opposed in half of the Gd–Gd pairs at 3.89 Å and half at 7.32 Å", "energy_meV_per_magnetic_atom": -1.4}, {"order": "parallel spins", "energy_meV_per_magnetic_atom": 0}, {"order": "spins opposed in none of the Gd–Gd pairs at 3.89 Å and all at 7.32 Å", "energy_meV_per_magnetic_atom": 0.2}]}, "structure": {"cell": {"a": 3.889, "c": 13.563}, "sites": [["Gd", "2a", 0, 0, 0], ["Y", "2a", 0, 0, 0.3351], ["Bi", "2a", 0, 0, 0.6679], ["O", "4b", 0, 0.5, 0.4153]], "relaxed_in": "r²SCAN", "starting_structure": "a calculated one from the Open Quantum Materials Database"}, "ground_state": {"method": "r²SCAN", "program": "dft", "energy_above_hull_meV_per_atom": 0}, "notes_on_the_results": {"notes": ["By their coarse meshes of k-points, the list's energies can be several meV off.", "The magnetic order is undecided, since the lowest states are too close to rank with confidence. One of them has a net moment of 7.0 μB per formula unit, and the values are for another. Spins are opposed in all of the Gd–Gd pairs at 3.89 Å and in none at 5.50 Å. The spins form alternating (110) layers, 2.7 Å apart.", "This is the lowest state found from four collinear starts. The list's distances and energies, per Gd, are from rougher runs with fewer k-points, on the structure relaxed from parallel spins. With the full k-points, and relaxed only where that promised a gain, this state lies 3.5 meV per Gd below parallel spins. Relaxing this order promised next to no gain, so its structure is the one to which the parallel start relaxed."]}}